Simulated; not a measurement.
{"formula": "Cs3Sb2Br6Cl3", "space_group": "P-3m1", "property": "electric field gradients and quadrupole couplings", "method": {"name": "r²SCAN+rVV10", "program": "dft", "known_error": "In our tests on 74 crystals, 83 quadrupole couplings of various elements lay typically 10% from the measured ones, and within 25% four times in five, though small ones can be far off."}, "notes": ["The gradients are for atoms at rest. Vzz is the tensor's principal value of largest size. A coupling is the size of eQVzz/h, for the isotope's tabulated quadrupole moment Q (Stone, IAEA, INDC(NDS)-0833, 2021). A site's number counts its element's sites in the structure's order.", "Spin–orbit coupling is left out, which can move the gradients at and beside Sb. In our tests it moved some heavy elements' by next to nothing, and Bi's in Bi₂Se₃ by over half.", "The remaining notes are on the crystal's structure and ground state.", "The gap of a halide in r²SCAN+rVV10 is typically 25 to 35% too narrow, by our tests."], "structure": {"cell": {"a": 7.717, "c": 9.439}, "sites": [["Cs", "1a", 0, 0, 0], ["Cs", "2d", "1/3", "2/3", 0.3235], ["Sb", "2d", "1/3", "2/3", 0.8195], ["Br", "6i", 0.1668, 0.8332, 0.6648], ["Cl", "3e", 0.5, 0, 0]], "relaxed_in": "r²SCAN+rVV10", "starting_structure": "a calculated one, made by putting other elements into a structure from the Materials Project or the Crystallography Open Database and relaxing it with the learned potential PET-OMat"}, "values": {"sites": {"Cs1": {"Vzz_1e21_V_per_m2": -1.53, "asymmetry": 0.0, "isotope": "133Cs", "quadrupole_coupling_size_MHz": 0.126, "highest_NQR_line_MHz": 0.027}, "Cs2": {"Vzz_1e21_V_per_m2": 0.67, "asymmetry": 0.0, "isotope": "133Cs", "quadrupole_coupling_size_MHz": 0.056, "highest_NQR_line_MHz": 0.012}, "Sb": {"Vzz_1e21_V_per_m2": -4.46, "asymmetry": 0.0, "isotope": "121Sb", "quadrupole_coupling_size_MHz": 58.5, "highest_NQR_line_MHz": 17.6}, "Br": {"Vzz_1e21_V_per_m2": 30.6, "asymmetry": 0.0, "isotope": "79Br", "quadrupole_coupling_size_MHz": 228, "highest_NQR_line_MHz": 114}, "Cl": {"Vzz_1e21_V_per_m2": 11.7, "asymmetry": 0.01, "Vzz_axis": "towards a neighbouring Sb", "isotope": "35Cl", "quadrupole_coupling_size_MHz": 23.2, "highest_NQR_line_MHz": 11.6}}}, "ground_state": {"method": "r²SCAN+rVV10", "program": "dft", "energy_above_hull_meV_per_atom": 0, "magnetic_order": "none"}, "notes_on_the_results": {"notes": ["Among the atoms of Cl, Vzz lies along 3 different directions.", "By Löwdin's projections, Cl's p orbital along the axis of Vzz holds 1.67 electrons, and the two across it 1.90 each on average. These counts move charge from anions to cations, so they compare only between sites with like neighbours, and to about 0.03 electron. In our tests such counts followed large changes of a gradient, but not always those of about 10%.", "The remaining notes are on the crystal's structure and ground state.", "The crystal's relaxation began in space group P321 with 14 atoms in the primitive cell, and ended within 0.03 Å of the higher symmetry of space group P-3m1."]}, "run_times": {"this_property": ["r²SCAN+rVV10 single point with electric field gradients (14 atoms, 100 k-points): 23 s on 4 vCPUs (Intel Xeon).", "r²SCAN+rVV10 single point (14 atoms, 100 k-points): 43 s on 4 vCPUs (Intel Xeon).", "Together these used 4.4 vCPU-minutes."]}}